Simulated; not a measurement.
{"formula": "C20H20I2N8", "space_group": "P-1", "property": "band gap under pressure", "method": {"name": "r²SCAN+rVV10, from cells of slightly less and more volume with the shape and atoms relaxed, at 0 K", "program": "dft", "known_error": "In our tests of r²SCAN on nine mostly stiff crystals without moments, the gap's dE/d ln V was on average 1.0 eV from the measured one and its dE/dP 7 meV per GPa, though a soft crystal's error per GPa can be many times that."}, "notes": ["Its molecules, chains or layers are only weakly bound to one another, so the modulus, and any slope per GPa, is rough.", "The slopes leave out spin–orbit coupling, which can change them.", "The remaining notes are on the crystal's structure and ground state.", "In a crystal of molecules, the gap in r²SCAN+rVV10 was typically 35 to 45% narrower than by G₀W₀ in our tests."], "caution": "Some of these results are doubtful; see the notes after them.", "values": {"gap_slope_with_pressure_meV_per_GPa": -39.8, "gap_slope_with_log_volume_eV": 0.44, "least_direct_gap_slope_with_log_volume_eV": 1.0, "hydrostatic_bulk_modulus_GPa": 11.0}, "structure": {"cell": {"a": 5.624, "b": 6.144, "c": 16.104, "alpha": 97.1, "beta": 89.76, "gamma": 102.57}, "sites": [["C", "2i", 0.0245, 0.0823, 0.0821], ["C", "2i", 0.0513, 0.167, 0.1734], ["C", "2i", 0.1089, 0.5178, 0.652], ["C", "2i", 0.1226, 0.5955, 0.3801], ["C", "2i", 0.1184, 0.8359, 0.9728], ["C", "2i", 0.1646, 0.2937, 0.4442], ["C", "2i", 0.1898, 0.7346, 0.6293], ["C", "2i", 0.2489, 0.4223, 0.7038], ["C", "2i", 0.2503, 0.6551, 0.9433], ["C", "2i", 0.3694, 0.343, 0.7496], ["H", "2i", 0.0058, 0.9722, 0.7896], ["H", "2i", 0.0567, 0.7086, 0.8091], ["H", "2i", 0.1276, 0.5078, 0.91], ["H", "2i", 0.1974, 0.7667, 0.3676], ["H", "2i", 0.2416, 0.2436, 0.1908], ["H", "2i", 0.2189, 0.0641, 0.5185], ["H", "2i", 0.3689, 0.8336, 0.65], ["H", "2i", 0.3352, 0.6039, 0.9961], ["H", "2i", 0.3923, 0.7138, 0.8995], ["H", "2i", 0.4556, 0.3028, 0.5188], ["N", "2i", 0.0584, 0.8282, 0.5824], ["N", "2i", 0.1401, 0.9205, 0.0536], ["N", "2i", 0.2576, 0.5051, 0.4268], ["N", "2i", 0.3032, 0.1991, 0.4897], ["I", "2i", 0.4273, 0.7744, 0.1716]], "relaxed_in": "r²SCAN+rVV10", "starting_structure": "a measured one from the Crystallography Open Database"}, "ground_state": {"method": "r²SCAN+rVV10", "program": "dft", "energy_above_hull_meV_per_atom": 294, "band_gap_eV": 2.69, "band_gap_with_spin_orbit_eV": 2.69, "magnetic_order": "none"}, "notes_on_the_results": {"notes": ["With 2% less and more volume (steps of 0.02 in ln V), and the shape and atoms relaxed, the pressure changes by +0.24 and −0.20 GPa, which is a bulk modulus of 11.0 GPa. Each 1% of volume changes a by 0.28%, b by 0.43% and c by 0.25%, and the angles too.", "The r²SCAN+rVV10 gap changes by −9 meV when squeezed and by +8 meV when stretched, so dE/d ln V is 0.44 eV and dE/dP is −39.8 meV per GPa.", "The least direct gap changes by −20 meV when squeezed and by +20 meV when stretched, so its dE/d ln V is 1.00 eV and its dE/dP is −90.7 meV per GPa.", "A slope of under 1 eV in the volume is within the method's error, so even its sign is unsure."]}, "run_times": {"this_property": ["r²SCAN+rVV10 relaxation in a fixed cell, 9 runs (50 atoms, 84 k-points): from 39 s (1 step) to 3.0 min (9 steps) on 16 vCPUs, summing to 13 min.", "r²SCAN+rVV10 single point with band energies, 3 runs (50 atoms): from 9 s (24 k-points, bands at 69 k-points) to 33 s (18 k-points, bands at 61 k-points) on 16 vCPUs, summing to 68 s.", "Together these used 3.7 vCPU-hours."]}}